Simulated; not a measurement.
{"step": "As• + NH₃ → As–NH₂ + H", "site": "a dangling bond on As, backed by two Ga and one Al", "place": "1.0 Å into the GaAs from interface 2, the lower As-terminated (001) face of GaAs under Al₂O₃", "stack": "Al₂O₃ on As-terminated GaAs(001)", "series": ["a molecule that passivates one dangling bond and frees an H atom (at H107, a dangling bond on As, backed by two Ga and one Al) in a stack of Al₂O₃ on As-terminated GaAs(001), by the molecule", "the step X• + NH₃ → X–NH₂ + H (X is the site's own atom), at the dangling bonds in a stack of Al₂O₃ on As-terminated GaAs(001)"], "model": "The clean cell has 242 atoms and is 11.3 × 11.3 Å in the plane. It repeats 19 Å of GaAs and 12 Å of amorphous Al₂O₃, with no vacuum. The cell is a periodic stack of 19 Å of GaAs(001), at its own r²SCAN lattice in the plane, and 12 Å of amorphous Al₂O₃, of about 3.1 g/cm³. The channel's two faces have 12 As–Al and 4 As–H bonds, and 4 As–As between their own atoms. The film has just enough oxygen to close every shell. The learned potentials NEP89 and PET-MAD melted the film and cooled it over about 110 ps, with restraints that kept the faces' chosen bonds, the layers and a small dipole, and kept it from crystallising. It was chosen from several such quenches for a clean gap and a weak field in the channel, in r²SCAN. r²SCAN made and undid 24 defects in it, to let it settle, and relaxed its atoms and its period. A real interface has many local structures, and this is only one model. Its faces' As was allowed to bond to the film's metal but not to O, which sets a large dipole. Eight As atoms there are threefold. In HSE06 the film's bands, and probably its defects' levels with them, lie 1.0 eV lower against the channel than on a cation-terminated (001) face, and the barrier for electrons is 0.4 eV in place of 1.4. Measured barriers are nearer the latter.", "method": "Plane-wave PAW DFT in our DFT code, with waves that fade out about a cutoff of 510 eV and end at 561, the one k-point (¼, ¼, ¼) and 0.01 eV of Gaussian smearing. A model of springs sketched routes for this step, with its possible partners and the sides from which they meet. A learned potential followed those, and proposed 2 routes. The meta-GGA r²SCAN took a single point at each one's top, and relaxed the ends of the lowest 1, with all atoms free in a fixed lattice. It ran a climbing-image nudged elastic band of five inner images on 1 of them. The screened hybrid HSE06 then relaxed that route's ends and band again. The values in the double range-separated hybrid HISS and the long-range corrected hybrid LC-ωPBE are single points on HSE06's structures. The values in r²SCAN+rVV10 and the GGA RPBE are single points on r²SCAN's structures. The periodic images of each stage's fitted dipole are removed by this study's own model of layered dielectrics. Every functional's start, top and end were solved with a search for lower electronic states. This is one step at one site of one model, and another mechanism can be lower. The energies have no vibrations, tunnelling or temperature.", "known_errors": "Against 10 measured activation energies of H₂'s reaction with dangling bonds and of the H's loss, with zero-point terms, HSE06 was 0.35 eV off on average (16% of their size). That missed our marks, but beat predicting no change between like cases. The others' mean misses were: HISS 0.36 eV (17%), r²SCAN 0.39 eV (18%). At the Si and Ge of a channel, its barriers counted from H₂ in the gas were on average 0.33 eV too low (21%), and its energies to free an H atom 0.48 eV too high (18%). Some of the measured barriers count from H₂ dissolved in the oxide, which could move that first error by 0.1 eV (6%) either way. Those are all in Si, SiGe, SiC or SiO₂, and no other material's, passivant's or step's energy was checked. In 162 cases drawn at random, a wider search from another seed found a top over 0.1 eV lower in r²SCAN for 11, by up to 1.05 eV (65% of its barrier). In 124 cases, VASP's r²SCAN barrier on the same structures differed by 0.01 eV on average (0.9%).", "notes": ["In HSE06 and r²SCAN the H that is given off ends bonded to As6, and not as a free atom.", "In RPBE the end has an electron in the stack's own bands, or on atoms further from the site. Its energy then may depend on this thin cell, so no barrier or reaction energy uses it."], "conventions": "The reaction energy is the end's less the start's. Each is this route's own local minimum, with the reactants or the products side by side, and their lowest form can lie well under it. Atoms keep their numbers in the clean stack, but for added ones and the site's own H, which follow those, and z runs across the layers. Each near atom is given in one periodic image, so a bond may cross the cell's edge. An IAO charge is an atom's charge in our DFT code's intrinsic atomic orbitals.", "bonds_in_HSE06": {"broken": ["N243–H246"], "formed": ["As3–N243", "As6–H246"]}, "barrier_eV": {"HSE06": 1.43, "HISS": 1.43, "LC-ωPBE": 1.29, "r²SCAN": 1.35, "r²SCAN+rVV10": 1.37, "RPBE": 1.43}, "reverse_barrier_eV": {"HSE06": 1.52, "HISS": 1.59, "LC-ωPBE": 1.61, "r²SCAN": 1.46, "r²SCAN+rVV10": 1.45}, "reaction_energy_eV": {"HSE06": -0.09, "HISS": -0.16, "LC-ωPBE": -0.32, "r²SCAN": -0.11, "r²SCAN+rVV10": -0.08}, "agreement_of_the_functionals": {"spread_of_the_barrier": "0.14 eV, or 10% of HSE06's barrier", "all_give_the_reaction_energy_one_sign": true}, "paths": {"HSE06": {"distance_along_it_angstrom": [0.0, 1.05, 1.83, 2.69, 3.65, 4.43, 5.43], "uncorrected_energy_eV": [0.0, 0.09, 0.19, 1.43, 1.08, 0.03, -0.09], "lengths_angstrom": {"As3–N243": [2.97, 3.08, 3.03, 2.9, 2.43, 1.96, 1.94], "As6–H246": [2.37, 2.46, 2.52, 1.59, 1.51, 1.51, 1.52], "N243–H246": [1.03, 1.03, 1.02, 1.7, 2.23, 2.4, 2.49]}}, "r²SCAN": {"distance_along_it_angstrom": [0.0, 0.99, 1.75, 2.66, 3.63, 4.47, 5.35], "uncorrected_energy_eV": [0.0, 0.08, 0.16, 1.35, 0.91, -0.04, -0.11], "lengths_angstrom": {"As3–N243": [2.96, 3.07, 3.02, 2.89, 2.36, 1.97, 1.95], "As6–H246": [2.36, 2.44, 2.57, 1.6, 1.51, 1.51, 1.52], "N243–H246": [1.04, 1.03, 1.02, 1.71, 2.26, 2.43, 2.49]}}}, "hydrogen's_vibrations_in_r²SCAN": {"moving_atoms_with_all_others_held": ["H246"], "harmonic_modes_per_cm": {"start": [1111, 1228, 2948], "top": [598, 820, 1406], "end": [452, 792, 2153]}, "note": "The top's unstable mode needs atoms that are held here, so it isn't among these, and the top's zero-point term keeps a mode too many.", "zero_point_energy_to_add_eV": {"barrier": {"H": -0.153, "D": -0.108}, "reverse_barrier": {"H": -0.036, "D": -0.025}, "reaction_energy": {"H": -0.117, "D": -0.083}}}, "rates": {"about": "Estimates as (kT/h) exp(−barrier/kT), with any zero-point term above, and with no entropy or tunnelling. They are for atoms that already lie as at that end, so the supply of a reactant isn't in them. A barrier under 0.15 eV has none, nor has a path with no top between its ends, or an end that is held or that lies over a dip. The isotope ratio is from the harmonic partition functions of the modes above. An error of 0.1 eV is a factor of 18 at 125 °C, and of 6 at 400 °C.", "forward at 125 °C": {"log10_per_second": {"HSE06": -3.2, "HISS": -3.2, "LC-ωPBE": -1.5, "r²SCAN": -2.2, "r²SCAN+rVV10": -2.5, "RPBE": -3.2}, "spread_in_decades": 1.7, "rate_over_that_with_D_for_every_moving_H": 3.2}, "forward at 400 °C": {"log10_per_second": {"HSE06": 3.6, "HISS": 3.6, "LC-ωPBE": 4.6, "r²SCAN": 4.2, "r²SCAN+rVV10": 4.0, "RPBE": 3.6}, "spread_in_decades": 1.0, "rate_over_that_with_D_for_every_moving_H": 1.8}, "reverse at 125 °C": {"log10_per_second": {"HSE06": -5.9, "HISS": -6.8, "LC-ωPBE": -7.0, "r²SCAN": -5.1, "r²SCAN+rVV10": -5.0}, "spread_in_decades": 2.0, "rate_over_that_with_D_for_every_moving_H": 1.4}, "reverse at 400 °C": {"log10_per_second": {"HSE06": 2.0, "HISS": 1.5, "LC-ωPBE": 1.4, "r²SCAN": 2.5, "r²SCAN+rVV10": 2.6}, "spread_in_decades": 1.2, "rate_over_that_with_D_for_every_moving_H": 1.2}}, "electrons_in_HSE06": {"gap of GaAs, eV": 1.25, "start": {"iao_charges": {"N243": -0.71, "H244": 0.31, "H245": 0.3, "H246": 0.29, "As3": -0.19}, "hirshfeld_spins": {"As3": 0.61}, "localised orbitals over the valence edge of GaAs": [{"eV": 1.03, "spin": "down", "filling": 0.0, "largest_shares": {"As3": 0.43}}]}, "top": {"iao_charges": {"N243": -0.9, "H244": 0.26, "H245": 0.25, "H246": 0.12, "As3": -0.15}, "hirshfeld_spins": {"As3": 0.6}, "localised orbitals over the valence edge of GaAs": [{"eV": -0.23, "spin": "up", "filling": 1.0, "largest_shares": {"As3": 0.3, "As20": 0.09, "Ga31": 0.05, "H245": 0.05}}, {"eV": 1.22, "spin": "down", "filling": 0.0, "largest_shares": {"As3": 0.32, "H245": 0.05}}]}, "end": {"iao_charges": {"N243": -0.72, "H244": 0.28, "H245": 0.3, "H246": 0.0, "As3": 0.1}, "hirshfeld_spins": {"As1": 0.25, "As8": 0.17, "Al211": 0.1, "Ga10": 0.05}}}, "ends_in_HSE06": {"start": [{"atom": "N243", "bonds_angstrom": {"H244": 1.014, "H245": 1.019, "H246": 1.033, "Al184": 1.977}, "bond_angles_degrees": [104.4, 105.7, 107.6, 111.9, 112.6, 114.0]}, {"atom": "H244", "bonds_angstrom": {"N243": 1.014}}, {"atom": "H245", "bonds_angstrom": {"N243": 1.019}}, {"atom": "H246", "bonds_angstrom": {"N243": 1.033}}, {"atom": "As3", "bonds_angstrom": {"Ga11": 2.462, "Ga12": 2.48}, "bond_angles_degrees": [101.4]}], "end": [{"atom": "N243", "bonds_angstrom": {"H244": 1.015, "H245": 1.016, "As3": 1.943, "Al184": 1.951}, "bond_angles_degrees": [104.1, 104.7, 106.5, 107.7, 110.9, 121.4]}, {"atom": "H244", "bonds_angstrom": {"N243": 1.015}}, {"atom": "H245", "bonds_angstrom": {"N243": 1.016}}, {"atom": "H246", "bonds_angstrom": {"As6": 1.518}}, {"atom": "As3", "bonds_angstrom": {"N243": 1.943, "Ga11": 2.451, "Ga12": 2.476}, "bond_angles_degrees": [93.0, 104.4, 105.3]}]}, "near_atoms_in_HSE06_angstrom": {"start": {"H246": [-0.16, 0.3, -0.57], "As6": [-1.52, -1.58, -0.05], "N243": [0.54, 1.03, -0.77], "H244": [0.12, 1.93, -0.57], "H245": [1.26, 0.89, -0.06], "O196": [1.22, -0.95, -2.44], "Ga16": [-2.53, 0.28, 1.32], "Al180": [-0.62, -1.32, -2.57], "Al184": [1.21, 0.91, -2.63], "Ga9": [0.08, -2.47, 1.53], "O215": [-0.62, 0.72, -3.07], "Ga12": [3.11, 0.39, 1.72], "Ga11": [0.48, 3.15, 1.9], "As24": [-1.17, 1.69, 2.99], "As3": [2.57, 2.59, 0.73], "As17": [1.58, -1.08, 3.04], "O202": [-2.64, -0.8, -2.63], "O125": [3.07, 1.08, -2.36], "As2": [3.79, -1.46, 0.26], "Al117": [-2.35, 0.82, -3.2], "O208": [1.24, 2.81, -2.79], "As8": [-0.77, 4.95, 0.49], "O150": [-1.71, 3.81, -2.83], "Al221": [3.15, 2.89, -2.66], "Al173": [-0.01, 3.88, -3.37], "As20": [4.6, 1.77, 3.15], "As19": [1.7, 4.62, 3.38]}, "top, those over 0.1 Å from the start": {"H246": [0.0, 0.0, 0.0], "As6": [-1.06, -1.19, 0.06], "N243": [0.45, 1.39, -0.87], "H244": [-0.55, 1.57, -0.91], "H245": [0.81, 2.29, -0.57], "Ga16": [-2.57, 0.3, 1.43], "Ga9": [0.17, -2.58, 1.62], "Ga12": [3.05, 0.3, 1.7], "As3": [2.58, 2.5, 0.76], "O208": [1.29, 2.89, -2.94]}, "end, those over 0.1 Å from the start": {"H246": [0.04, -0.38, 0.7], "As6": [-1.09, -1.24, 0.14], "N243": [0.78, 1.45, -0.81], "H244": [0.33, 0.65, -0.36], "H245": [0.04, 2.15, -0.88], "O196": [1.28, -0.86, -2.42], "Ga16": [-2.69, 0.28, 1.49], "Al180": [-0.54, -1.22, -2.6], "Al184": [1.28, 1.0, -2.65], "Ga9": [0.19, -2.77, 1.63], "Ga12": [2.95, 0.26, 1.67], "Ga11": [0.3, 3.13, 1.87], "As24": [-1.25, 1.63, 3.07], "As3": [2.05, 2.21, 0.43], "As17": [1.54, -1.22, 3.1], "O125": [3.14, 1.14, -2.43], "O208": [1.3, 2.91, -2.9], "As8": [-0.88, 4.91, 0.44], "Al221": [3.2, 2.97, -2.7], "Al173": [0.02, 3.98, -3.4], "As20": [4.45, 1.68, 3.08], "As19": [1.68, 4.54, 3.3]}}, "run_times": ["r²SCAN relaxation in our DFT code (242 atoms): 146 s on 16 vCPUs (AMD EPYC).", "r²SCAN single point with a search for lower states in our DFT code, 5 runs (241 to 245 atoms): 100 to 555 s each on 32 vCPUs (AMD EPYC, Intel Xeon).", "sketches of the reaction's routes from a model of springs: 5 s on 2 vCPUs (AMD EPYC).", "searches for saddles and their ends with a learned potential, and not DFT (245 atoms): 52 s on one shared H100.", "r²SCAN single point in our DFT code, 2 runs (245 atoms): 177 to 400 s each on 16 vCPUs (Intel Xeon).", "r²SCAN relaxation of a reaction's end in our DFT code, 3 runs (241 to 245 atoms): 374 to 959 s each on 16 vCPUs (AMD EPYC, Intel Xeon).", "r²SCAN elastic band in our DFT code (245 atoms): 4,247 s on 32 vCPUs (AMD EPYC 9755).", "HSE06 relaxation in our DFT code (242 atoms): 32 s on one H200.", "HSE06 single point with a search for lower states in our DFT code (242 atoms): 48 s on one H200.", "HSE06 relaxation of a reaction's end in our DFT code, 3 runs (241 to 245 atoms): 557 to 1,518 s each on 32 vCPUs (AMD EPYC).", "HSE06 elastic band in our DFT code (245 atoms): 326 s on one H100.", "HSE06 single point with a search for lower states in our DFT code, 4 runs (241 to 245 atoms): 916 to 2,234 s each on 32 vCPUs (AMD EPYC, Intel Xeon).", "HISS single point with a search for lower states in our DFT code, 4 runs (241 to 245 atoms): 899 to 2,384 s each on 32 vCPUs (AMD EPYC, Intel Xeon).", "HISS single point with a search for lower states in our DFT code (242 atoms): 74 s on one H200.", "RPBE single point with a search for lower states in our DFT code, 5 runs (241 to 245 atoms): 111 to 459 s each on 32 vCPUs (AMD EPYC, Intel Xeon).", "r²SCAN+rVV10 single point with a search for lower states in our DFT code, 5 runs (241 to 245 atoms): 139 to 630 s each on 32 vCPUs (AMD EPYC, AMD EPYC 9755).", "LC-ωPBE single point with a search for lower states in our DFT code, 4 runs (241 to 245 atoms): 3,298 to 12,003 s each on 32 vCPUs (AMD EPYC, Intel Xeon).", "LC-ωPBE single point with a search for lower states in our DFT code (242 atoms): 105 s on one H200.", "r²SCAN displacements of hydrogen in our DFT code, 3 runs (245 atoms): 724 to 1,151 s each on 16 vCPUs (AMD EPYC 9755, Intel Xeon, Intel Xeon 6975P-C)."]}